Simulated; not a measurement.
{"formula": "Ca3CoNb2O9", "space_group": "P2_1/c", "property": "Bader charges", "method": {"name": "r²SCAN+U (U = 2.3 eV on Co), with Bader's analysis of the density", "program": "our DFT code", "known_error": "In our tests on over 100 crystals, our DFT code's and VASP's mean charges of an element differed by 0.01 e in the median, and by about 0.3 e at most, in perchlorates, where our DFT code's match a calculation with all the electrons."}, "notes": ["Sites are numbered by element in the order of the structure's list, and are given only where an element's atoms differ by 0.05 e or more.", "A Bader charge is not an oxidation state: in a salt it's usually smaller, and in an alloy it also counts how the atoms share the space.", "Our own script averages the atoms' charges, and gives any maximum of the density on a bond between two like atoms of a non-metal or metalloid to those atoms.", "The remaining notes are on the crystal's structure and ground state.", "In our tests on oxides, the gap in r²SCAN with a U missed measured ones by 0.5 eV on average, and was about as often too wide as too narrow.", "r²SCAN+U can choose the wrong magnetic order, or give one to a crystal that really has none."], "structure": {"cell": {"a": 9.61, "b": 5.442, "c": 16.605, "beta": 124.26}, "sites": [["Ca", "4e", 0.0484, 0.0154, 0.3998], ["Ca", "4e", 0.2858, 0.5068, 0.772], ["Ca", "4e", 0.3774, 0.0187, 0.0676], ["Co", "2a", 0, 0, 0], ["Co", "2d", 0.5, 0, 0.5], ["Nb", "4e", 0.1754, 0.5039, 0.3393], ["Nb", "4e", 0.3277, 0.5109, 0.1603], ["O", "4e", 0.045, 0.7049, 0.7492], ["O", "4e", 0.1077, 0.5966, 0.4241], ["O", "4e", 0.16, 0.1891, 0.5537], ["O", "4e", 0.188, 0.7019, 0.6196], ["O", "4e", 0.2291, 0.0898, 0.7387], ["O", "4e", 0.2788, 0.2053, 0.4116], ["O", "4e", 0.3782, 0.6922, 0.4093], ["O", "4e", 0.4356, 0.6006, 0.0963], ["O", "4e", 0.4853, 0.2088, 0.2193]], "relaxed_in": "r²SCAN+U (U = 2.3 eV on Co)", "starting_structure": "a calculated one from the Materials Project"}, "values": {"mean_charges_e": {"Ca": 1.61, "Co": 1.44, "Nb": 2.82, "O": -1.32}, "charges_of_unlike_sites_e": {"O1": -1.36, "O2": -1.3, "O3": -1.31, "O4": -1.3, "O5": -1.36, "O6": -1.31, "O7": -1.3, "O8": -1.3, "O9": -1.36}, "mean_basin_volumes_Å3": {"Ca": 11.5, "Co": 9.0, "Nb": 8.9, "O": 13.1}}, "ground_state": {"method": "r²SCAN+U", "program": "our DFT code", "energy_above_hull_meV_per_atom": 0, "magnetic_order": "antiferromagnetic"}, "run_times": {"this_property": ["Our DFT code, r²SCAN+U single point with Bader charges (60 atoms, 60 k-points, spin-polarised): 3.9 min on 16 vCPUs (AMD EPYC)."]}}